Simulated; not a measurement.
{"formula": "PbTi3O7", "space_group": "P2_1/m", "property": "vacancy", "of": {"defect": "O vacancy", "site": ["O", "2e", 0.8324, 0.25, 0.9443], "charge": 0}, "method": {"name": "r²SCAN supercell, relaxed in a fixed cell", "program": "dft", "known_error": "In 25 pure metals the vacancy's energy was 0.3 eV from the measured one on average and up to 1.1 eV off, and O's in twelve oxides 0.8 eV and up to 1.9; no alloy or metallic compound was checked, and of magnetic compounds only two oxides, whose O vacancies were 0.3 and 0.9 eV too high."}, "notes": ["It is in a supercell of 88 atoms that repeats every 10.1 Å.", "In the compound the chemical potential of O is at most its element's, and wherever it is lower, the vacancy costs less by as much.", "Only the neutral defect was calculated, though in a crystal with a gap a charged one may cost less.", "An element's sites are numbered in the order in which the structure lists them.", "The values leave out spin–orbit coupling.", "The remaining notes are on the crystal's structure and ground state.", "The gap in r²SCAN is typically 20 to 30% too narrow, by our tests."], "values": {"formation_energy_with_its_atom_put_in_its_element_eV": 4.6, "the_same_with_no_atom_moved_eV": 5.05, "element_as": "O₂ molecules", "change_of_net_moment_muB": 0.0}, "structure": {"cell": {"a": 6.607, "b": 3.805, "c": 10.757, "beta": 98.2}, "sites": [["Pb", "2e", 0.0042, 0.25, 0.1503], ["Ti", "2e", 0.2538, 0.25, 0.6553], ["Ti", "2e", 0.5517, 0.25, 0.8986], ["Ti", "2e", 0.6942, 0.25, 0.5653], ["O", "2e", 0.2504, 0.25, 0.8237], ["O", "2e", 0.3556, 0.25, 0.4787], ["O", "2e", 0.4741, 0.25, 0.0732], ["O", "2e", 0.566, 0.25, 0.7143], ["O", "2e", 0.7443, 0.25, 0.383], ["O", "2e", 0.8324, 0.25, 0.9443], ["O", "2e", 0.9553, 0.25, 0.629]], "relaxed_in": "r²SCAN", "starting_structure": "a calculated one from the Materials Project"}, "ground_state": {"method": "r²SCAN", "program": "dft", "energy_above_hull_meV_per_atom": 0, "magnetic_order": "none"}, "notes_on_the_results": {"notes": ["Of the sites that DFT relaxed, the cheapest is O6.", "Relaxing moves the nearest atom, Ti, by 0.20 Å outwards.", "The crystal's gap in r²SCAN is 2.36 eV, and the vacancy leaves 2.0 electrons in it, about 1.8 eV above the valence band.", "A learned potential (PET-OMat) gave DFT its first guesses, and found no other low minimum by pushing the atoms around this vacancy. DFT also started from the undistorted crystal, and that gave the form that counts. Also relaxed: O6 from its first guess, 0.43 eV higher (its largest move is Pb's 0.39 Å and its highest filled level lies about 2.3 eV above the valence band); O1 from the undistorted crystal, 0.55 eV higher (its largest move is Pb's 0.21 Å and its highest filled level lies about 1.9 eV above the valence band); O1 from its first guess, 0.78 eV higher (its largest move is Ti's 0.40 Å and its highest filled level lies about 2.2 eV above the valence band); O5, 0.94 eV higher; O7 from its first guess, 0.96 eV higher; O4 from its first guess, 1.06 eV higher; O3, 1.06 eV higher; O7 from the undistorted crystal, 1.40 eV higher; O4 from the undistorted crystal, 1.42 eV higher. A further site was relaxed only with that potential, which can't rule out O2."]}, "run_times": {"this_property": ["The learned potential PET-OMat, relaxations of a supercell with a vacancy (87 atoms, 7 defect positions): 1.8 min on 16 vCPUs (AMD EPYC).", "r²SCAN relaxation in a fixed cell, 14 runs (9 k-points): from 4.0 min (87 atoms, 10 steps) to 23 min (87 atoms, spin-polarised, 8 steps) on 16 vCPUs, summing to 1.9 h.", "r²SCAN single point, 32 runs (87 atoms): from 36 s (9 k-points) to 18 min (9 k-points, spin-polarised) on 16 vCPUs, summing to 1.8 h.", "r²SCAN single point, 2 runs (22 atoms): 8 s (36 k-points) and 13 s (72 k-points) on 4 vCPUs (AMD EPYC).", "Together these used 61 vCPU-hours.", "Its runs, timed or not, include those on the perfect crystal, but not any shared ones behind its element's energy."]}}